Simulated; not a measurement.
{"formula": "Bi6Cr2O15", "space_group": "Ccc2", "property": "band gap under pressure", "method": {"name": "r²SCAN, from cells of slightly less and more volume with the shape and atoms relaxed, at 0 K", "program": "dft", "known_error": "In our tests of r²SCAN on nine mostly stiff crystals without moments, the gap's dE/d ln V was on average 1.0 eV from the measured one and its dE/dP 7 meV per GPa, though a soft crystal's error per GPa can be many times that."}, "notes": ["The slopes leave out spin–orbit coupling, which can change them."], "caution": "Some of these results are doubtful; see the notes after them.", "structure": {"cell": {"a": 12.466, "b": 19.912, "c": 5.921}, "sites": [["Bi", "8d", 0.0993, 0.2015, -0.0005], ["Bi", "8d", 0.1081, 0.0642, 0.3989], ["Bi", "8d", 0.1817, 0.4326, 1], ["Cr", "8d", 0.131, 0.3378, 0.5285], ["O", "4a", 0, 0, 0.2231], ["O", "8d", 0.0104, 0.1568, 0.2768], ["O", "8d", 0.0493, 0.275, 0.5871], ["O", "8d", 0.0679, 0.4088, 0.5349], ["O", "8d", 0.1555, 0.097, 0.0517], ["O", "8d", 0.1867, 0.3279, 0.2794], ["O", "8d", 0.2245, 0.3408, 0.7301], ["O", "8d", 0.2478, 0.4982, 0.2642]], "relaxed_in": "r²SCAN", "starting_structure": "a calculated one from the Materials Project"}, "values": {"gap_slope_with_pressure_meV_per_GPa": null, "gap_slope_with_log_volume_eV": null, "least_direct_gap_slope_with_log_volume_eV": null, "hydrostatic_bulk_modulus_GPa": null}, "ground_state": {"method": "r²SCAN", "program": "dft", "energy_above_hull_meV_per_atom": 0, "band_gap_eV": 2.53, "band_gap_with_spin_orbit_eV": 2.57, "magnetic_order": "none"}, "notes_on_the_results": {"notes": ["Under pressure the structure rearranges, with atoms moving by up to 0.13 Å, so the numbers that follow may be far off, and don't count as results. With 2% less and more volume (steps of 0.02 in ln V), and the shape and atoms relaxed, the pressure changes by +0.71 and −0.59 GPa, which is a bulk modulus of 32.4 GPa. Each 1% of volume changes a by 0.33%, b by 0.27% and c by 0.40%. The r²SCAN gap changes by −45 meV when squeezed and by +59 meV when stretched. Those make no single slope. The squeezed side alone gives a dE/d ln V of 2.27 eV and the stretched side 2.94, and neither counts as a result. The least direct gap changes by −53 meV when squeezed and by +65 meV when stretched. Those make no single slope. The squeezed side alone gives a dE/d ln V of 2.65 eV and the stretched side 3.26, and neither counts as a result.", "Its elastic constants didn't settle whether the structure is mechanically stable, and these results are for it with its symmetry kept.", "The remaining notes are on the crystal's structure and ground state.", "Without spin–orbit coupling, a wide gap in r²SCAN of an oxide of Bi is typically within about 10% of the measured edge of absorption."]}, "run_times": {"this_property": ["r²SCAN relaxation in a fixed cell, 8 runs (46 atoms, 72 k-points): from 2.2 min (5 steps) to 4.4 min (9 steps) on 16 vCPUs (AMD EPYC), summing to 25 min.", "r²SCAN single point with band energies, 3 runs (46 atoms, 16 k-points, bands at 23 k-points): 35 s each on 16 vCPUs (AMD EPYC), summing to 1.8 min.", "Together these used 7.1 vCPU-hours."]}}